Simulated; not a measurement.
{"guest": "Nb", "face": "Rh(100)", "about": "Nb in place of Rh, from the face inwards. That bears on whether it gathers at the face of a growing film of Rh, or is buried in it.", "method": "Plane-wave PAW DFT in VASP 6.6.1, with its usual datasets at 450 eV. rev-vdW-DF2 made the structures, from the proposals of the learned potential PET-MAD. RPBE, BEEF-vdW and r²SCAN+rVV10 are single points on those, with all lengths scaled to each one's own lattice. The face is an ideal one, in a small cell with no other defect, and energies are electronic unless they say otherwise. The slab is Rh48, 9.4 Å thick with its lowest 16 atoms held, in a cell of 0.58 nm² by 23 Å. Its k-mesh is 3×3 for structures and 5×5 for energies, which are extrapolated from a Gaussian smearing of 0.2 eV, and have a dipole correction. The slab's runs have no spin, and each state was tested for a magnet from one start in rev-vdW-DF2. Against rev-vdW-DF2's, lengths are +1.2% in RPBE, +1.2% in BEEF-vdW, -0.3% in r²SCAN+rVV10. The guest is counted from solid Nb, and the atom that it replaces from solid Rh.", "search": "One Rh atom was replaced in each of 3 of its planes. At each site, PET-MAD relaxed 32 starts up to 1.5 Å off the site, and DFT the lowest one or two that stayed within 2.4 Å of it and left the other atoms on theirs. Any structure in which whole planes of the film had slid was set aside, even if lower, since these values are for the unfaulted film. The guest may be lower between the atoms, on top of the face, or where a neighbour has filled the site, none of which is sought here, and nor is any barrier.", "known_errors": ["Our check against measurements, mostly quoted ones, had only lone atoms in pure metals, with no halogen and only two on a lattice site. It added the interstitials' zero-point energies. For the deepest H's energy against the enthalpy of solution in the bulk, in 14 cases (H), rev-vdW-DF2 was off by a mean 0.11 eV (24% of their mean size), and by 21% in the changes between them, which met our mark. The first figure is 42% in RPBE, 52% in BEEF-vdW and 23% in r²SCAN+rVV10. For the face's state against the deepest, beside the enthalpy of segregation, in 15 cases (C, S, Si and H), rev-vdW-DF2 was off by a mean 0.29 eV (23% of their mean size), and by 56% in the changes between them, which missed our mark. The first figure is 25% in RPBE, 25% in BEEF-vdW and 30% in r²SCAN+rVV10. Those on a lattice site were off by 0.70 eV (50%) and 0.75 eV (79%), against measurements that we had marked beforehand as weak.", "In random samples, the differences between a case's states and tops moved by a mean 0.01 eV (1% of their mean size) and at most 0.10 eV, in 174 cases, with two more k-points each way in rev-vdW-DF2. Lone atoms' formation energies then moved by a mean 0.01 eV (1% of their mean size) and at most 0.14 eV, in 171 cases. The Bader charges' grid wasn't tested.", "Our DFT code, a second code with its own datasets, differed on the energies between states and tops by a mean 0.02 eV (1% of their mean size) and at most 0.14 eV, in 122 cases, and in r²SCAN+rVV10 by a mean 0.02 eV (1% of their mean size) and at most 0.15 eV, in 122 cases. It didn't repeat the formation energies.", "On lattice sites, a larger slab moved those differences in rev-vdW-DF2 by a mean 0.11 eV (13% of their mean size) and at most 0.53 eV, in 18 cases, and the formation energies by a mean 0.09 eV (5% of their mean size) and at most 0.59 eV, in 20 cases.", "Between the atoms, a larger slab moved those differences in rev-vdW-DF2 by a mean 0.08 eV (4% of their mean size) and at most 0.37 eV, in 9 cases, and the formation energies by a mean 0.05 eV (4% of their mean size) and at most 0.20 eV, in 9 cases.", "With three times the starts, on the same potential, 1 of 119 states and 1 of 15 tops were new or over 0.05 eV lower."], "sites": [{"site_under_the_outermost_atoms_Å": 0.0, "the_guest_lies": "in the site", "formation_energy_eV": {"rev-vdW-DF2": -1.41, "RPBE": -1.28, "BEEF-vdW": -1.23, "r²SCAN+rVV10": -1.53, "range": "0.30 eV, 22% of their mean size", "signs": "agree"}, "energy_over_that_at_3.7_Å_eV": {"rev-vdW-DF2": 0.25, "RPBE": 0.38, "BEEF-vdW": 0.43, "r²SCAN+rVV10": 0.22, "range": "0.21 eV, 66% of their mean size", "signs": "agree"}, "in_rev-vdW-DF2": {"move_off_the_site_Å": 0.06, "height_over_the_clean_face's_outermost_atoms_Å": 0.06, "nearest_neighbours_Å": {"Rh": [2.65, 2.65, 2.65, 2.65, 2.69, 2.69, 2.69, 2.69]}, "bader_charge_e": 1.21, "largest_move_of_a_film_atom_Å": 0.04, "it_and_its_neighbours_Å": "Nb 0.00 0.00 0.06; Rh 0.00 -1.89 -1.80; Rh 1.89 0.00 -1.80; Rh -1.89 0.00 -1.80; Rh 0.00 1.89 -1.80; Rh 1.90 -1.90 0.02; Rh -1.90 -1.90 0.02; Rh 1.90 1.90 0.02; Rh -1.90 1.90 0.02"}}, {"site_under_the_outermost_atoms_Å": 1.8, "the_guest_lies": "in the site", "formation_energy_eV": {"rev-vdW-DF2": -2.16, "RPBE": -2.16, "BEEF-vdW": -2.16, "r²SCAN+rVV10": -2.31, "range": "0.15 eV, 7% of their mean size", "signs": "agree"}, "energy_over_that_at_3.7_Å_eV": {"rev-vdW-DF2": -0.5, "RPBE": -0.51, "BEEF-vdW": -0.5, "r²SCAN+rVV10": -0.56, "range": "0.06 eV, 12% of their mean size", "signs": "agree"}, "in_rev-vdW-DF2": {"move_off_the_site_Å": 0.09, "height_over_the_clean_face's_outermost_atoms_Å": -1.74, "nearest_neighbours_Å": {"Rh": [2.61, 2.61, 2.61, 2.61, 2.7, 2.7, 2.7, 2.7, 2.75, 2.75, 2.75, 2.75]}, "bader_charge_e": 1.42, "largest_move_of_a_film_atom_Å": 0.04, "it_and_its_neighbours_Å": "Nb 0.00 0.00 -1.74; Rh 0.00 -1.92 0.04; Rh 1.92 0.00 0.04; Rh -1.92 0.00 0.04; Rh 0.00 1.92 0.04; Rh 1.91 -1.91 -1.83; Rh -1.91 -1.91 -1.83; Rh -1.91 1.91 -1.83; Rh 1.91 1.91 -1.83; Rh 0.00 -1.90 -3.73; Rh 1.90 0.00 -3.73; Rh -1.90 0.00 -3.73; Rh 0.00 1.90 -3.73"}}, {"site_under_the_outermost_atoms_Å": 3.7, "the_guest_lies": "in the site", "formation_energy_eV": {"rev-vdW-DF2": -1.66, "RPBE": -1.65, "BEEF-vdW": -1.66, "r²SCAN+rVV10": -1.75, "range": "0.10 eV, 6% of their mean size", "signs": "agree"}, "in_rev-vdW-DF2": {"move_off_the_site_Å": 0.0, "height_over_the_clean_face's_outermost_atoms_Å": -3.73, "nearest_neighbours_Å": {"Rh": [2.7, 2.7, 2.7, 2.7, 2.7, 2.7, 2.7, 2.7, 2.7, 2.7, 2.7, 2.7]}, "bader_charge_e": 1.36, "largest_move_of_a_film_atom_Å": 0.08, "it_and_its_neighbours_Å": "Nb 0.00 0.00 -3.73; Rh 0.00 -1.90 -5.64; Rh 1.90 0.00 -5.64; Rh -1.90 0.00 -5.64; Rh 0.00 1.90 -5.64; Rh 0.00 -1.89 -1.80; Rh -1.89 0.00 -1.80; Rh 1.89 0.00 -1.80; Rh 0.00 1.89 -1.80; Rh -1.91 -1.91 -3.71; Rh 1.91 -1.91 -3.71; Rh -1.91 1.91 -3.71; Rh 1.91 1.91 -3.71"}}], "run_times": ["rev-vdW-DF2 single points on a crystal at several volumes in VASP, 2 runs (1 atoms): 361 to 382 s each on 16 vCPUs (AMD EPYC).", "RPBE single points on a crystal at several volumes in VASP, 2 runs (1 atoms): 25 to 28 s each on 16 vCPUs (Intel Xeon).", "BEEF-vdW single points on a crystal at several volumes in VASP, 2 runs (1 atoms): 242 to 380 s each on 16 vCPUs (AMD EPYC, Intel Xeon).", "r²SCAN+rVV10 single points on a crystal at several volumes in VASP, 2 runs (1 atoms): 82 to 96 s each on 16 vCPUs (AMD EPYC).", "a search with the learned potential PET-MAD, 4 runs (48 atoms): 42 to 63 s each on 16 vCPUs (AMD EPYC, Intel Xeon).", "rev-vdW-DF2 relaxation of a slab in VASP, with the learned potential PET-MAD choosing the steps, 5 runs (48 atoms): 625 to 1,084 s each on 16 vCPUs (AMD EPYC).", "rev-vdW-DF2 single point on a slab in VASP, with Bader's charges by critic2, 4 runs (48 atoms): 1,003 to 1,216 s each on 16 vCPUs (AMD EPYC, Intel Xeon).", "RPBE, BEEF-vdW and r²SCAN+rVV10 single points on a slab in VASP, 4 runs (48 atoms): 4,539 to 4,932 s each on 16 vCPUs (AMD EPYC, Intel Xeon).", "rev-vdW-DF2 test for spin in VASP, 4 runs (48 atoms): 1,809 to 5,115 s each on 16 vCPUs (AMD EPYC, Intel Xeon)."]}